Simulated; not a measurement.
{"formula": "EuB2O4", "space_group": "Pbcn", "property": "magnetic ground state among collinear orders", "method": {"name": "r²SCAN", "program": "dft", "known_error": "On compounds whose moments are Eu's in our tests, it told rightly whether a magnet has a net moment or is an antiferromagnet in 40 of 65, gave a net moment to 25 of the 51 antiferromagnets, and gave moments to all 6 that have no magnetic order. Its competing phases and elements may have used one too. Put on one zero, their energies agreed within 0.13 meV per atom in nine of ten, but about one magnetic run in fifty ended in another state."}, "notes": ["The moments are spins alone, and a site's is that within a sphere whose radius is about 0.4 of its atom's shortest bond.", "r²SCAN can make the volume of a compound of divalent Eu 5% too small.", "r²SCAN puts europium's filled 4f states too high, so the real gap may be much wider than r²SCAN's."], "caution": "Some of these results are doubtful; see the notes after them.", "structure": {"cell": {"a": 12.044, "b": 4.34, "c": 6.533}, "sites": [["Eu", "4c", 0, 0.2373, 0.25], ["B", "8d", 0.1944, 0.3281, 0.6271], ["O", "8d", 0.0911, 0.2329, 0.5949], ["O", "8d", 0.2111, 0.3525, 0.1479]], "relaxed_in": "r²SCAN", "starting_structure": "a measured one from the Crystallography Open Database"}, "values": {"magnetic_order": "ferromagnetic", "kind_of_order_is_decided_in_this_method": false, "net_moment_μB_per_formula_unit": 7.0, "magnetisation_T": 0.96, "site_moments_μB": {"Eu": 6.76}, "list_of_orders": [{"order": "parallel spins", "energy_meV_per_magnetic_atom": 0}, {"order": "spins opposed in none of the Eu–Eu pairs at 3.86 Å, none at 3.98 Å and half at 6.40 Å", "energy_meV_per_magnetic_atom": 0.1}, {"order": "spins opposed in none of the Eu–Eu pairs at 3.86 Å, none at 3.98 Å and all at 6.40 Å", "energy_meV_per_magnetic_atom": 0.2}, {"order": "spins opposed in none of the Eu–Eu pairs at 3.86 Å, all at 3.98 Å and half at 6.40 Å", "energy_meV_per_magnetic_atom": 3.2}, {"order": "spins opposed in all of the Eu–Eu pairs at 3.86 Å, none at 3.98 Å and half at 6.40 Å", "energy_meV_per_magnetic_atom": 4.1}]}, "ground_state": {"method": "r²SCAN", "program": "dft", "energy_above_hull_meV_per_atom": 11}, "notes_on_the_results": {"notes": ["By their coarse meshes of k-points, the list's energies can be several meV off.", "Going by its formulas, the lowest mixture of competing phases holds more trivalent Eu than the crystal does. r²SCAN binds that ion too weakly, and so puts the crystal too low against that mixture.", "The magnetic order is undecided, since the lowest states are too close to rank with confidence. One of them has opposed spins and no net moment, and the values are for another.", "This is the lowest state found from 13 collinear starts. The list's distances and energies, per Eu, are from rougher runs with fewer k-points, on the structure relaxed from parallel spins. With the full k-points, and relaxed only where that promised a gain, the best other state of short period lies 0.2 meV per Eu higher. An order that turns over less often, as with two layers up and two down, lies closer to parallel spins, at +0.1 meV per Eu with the full k-points, but isn't counted as the best other state. The gap depends on the order: in r²SCAN and on the same k-points, another state, with opposed spins and no net moment, has a gap that is 0.09 eV wider. The list leaves out further states, from +3.4 up."]}}